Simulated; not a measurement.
{"formula": "InGaP2", "space_group": "R3m", "property": "point defect", "of": {"defect": "C on P's site", "site": ["P", "3a", 0, 0, 0.6187]}, "method": {"name": "HSE06 supercell at one k-point, with the atoms held where r²SCAN left them after a search in PBEsol, and corrected for its size", "program": "VASP 6.6.1, with our DFT code for the band gap and the permittivities, and pydefect 0.10.1 for the correction", "known_error": "Only two deep acceptors' levels were checked, which were 0.06 and 0.13 eV deeper than measured."}, "notes": ["Charges from +1 to −1 were calculated, in a supercell of 48 atoms whose images lie 10.6 Å apart. There, at one mean-value k-point, away from Γ, VASP relaxed eleven defect structures with PBEsol, and then, with r²SCAN, the best at each charge that the defect held. A relaxation stops, often at its first step in the second functional, once it is predicted to gain under 4 meV more in the first or 8 meV in the second, and that gain is counted. One that runs out of steps may have up to 50 meV left. The size correction (after Kumagai and Oba) uses a static permittivity of 12.2 to 12.4 by axis. Of two sites it is on the one that is lowest at a charge of −1, by 0.43 eV in PBEsol. Its other charges were started only there, and on another site its levels may differ.", "Only the nearest neighbours are listed, so longer bonds may be left out.", "A shallow level's depth isn't the hybrid's own, since the model takes its mass and permittivity from the study in r²SCAN."], "caution": "Some of these results are doubtful; see the notes after them.", "values": {"host_band_gap_eV": 1.49, "stable_charges": [0, -1], "transition_levels": [{"charges": "0/-1", "above_valence_band_eV": 0.04, "below_conduction_band_eV": 1.45, "kind": "shallow acceptor"}]}, "structure": {"cell": {"a": 4.014, "c": 19.761}, "sites": [["In", "3a", 0, 0, 0], ["Ga", "3a", 0, 0, 0.4997], ["P", "3a", 0, 0, 0.1293], ["P", "3a", 0, 0, 0.6187]], "relaxed_in": "r²SCAN", "starting_structure": "a calculated one from the Materials Project"}, "ground_state": {"method": "r²SCAN", "program": "our DFT code", "energy_above_hull_meV_per_atom": 42, "magnetic_order": "none"}, "notes_on_the_results": {"notes": ["VASP then ran HSE06 on two of the defect's structures and on the perfect cell, with the atoms held. Those are the states that were stable in r²SCAN or might become so, and the hybrid hasn't tested any other charge. The valence-band top is the perfect cell's highest level, moved by r²SCAN's step from its k-point to the true top, and the gap of 1.5 eV is HSE06's by our DFT code.", "As the Fermi level rises through the gap, the defect's charge goes from 0 to −1. (0/−1) is shallow: no deeper state of its hole was found, and a hydrogen-like model with a calculated band mass of 0.44 free-electron masses binds it by roughly 0.039 eV. No positive state was found to be stable in the gap.", "Counting from the valence-band top, the study from r²SCAN's energies, in the same gap, has (0/−1) shallow, about 0.039 eV from the valence-band top by a hydrogen-like model.", "At a charge of −1, it has 1 Ga at 2.00 Å and 3 In at 2.19 Å, where P had 1 Ga at 2.35 Å and 3 In at 2.50 Å.", "In HSE06 some of the charge is in a band at a charge of 0, so that state is left out.", "These further numbers aren't settled. A state at a charge of 0 isn't counted, since some of the charge is in a band. If it is counted, then by HSE06's own states, at 0 and −1, (0/−1) lies 0.11 eV above the valence-band top. The energy of so spread a hole depends on the cell. At its one k-point, the perfect crystal's highest filled level lies 0.21 eV below the valence-band top, and the hole gains up to 0.12 eV by exchange with itself.", "The remaining notes are on the crystal's structure and ground state.", "Another structure of this formula, one from Alexandria in space group I-42d, lies 30 meV per atom below the crystal.", "At its size, the gap in r²SCAN is typically 20 to 40% too narrow, by our tests, and can be under half the real one."]}, "run_times": {"this_property": ["Our DFT code, r²SCAN single point (4 atoms, 108 k-points): 6 s on 4 vCPUs (AMD EPYC).", "Our DFT code, HSE06 single point with band energies (4 atoms, 196 k-points, bands at 1 k-point): 26 s on 16 vCPUs (AMD EPYC).", "Our DFT code, r²SCAN single point with band energies (4 atoms, 196 k-points, bands at 4 k-points): 5 s on 4 vCPUs (AMD EPYC).", "Our DFT code, r²SCAN DFPT Γ-point phonons, permittivity and Born charges with their ground state (4 atoms, 256 k-points, 864-point k-mesh for the density and further k-points of its own for the field's response): 25 s on 16 vCPUs (AMD EPYC).", "pydefect, finite-size charge corrections, 11 runs: 2 to 3 s each on 4 vCPUs, summing to 26 s.", "Its runs, timed or not, include those on the perfect crystal, and the semilocal search for the defect's structures."]}}